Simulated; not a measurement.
{"material": "amorphous SiO₂/largely crystalline HfO₂ with an oxide layer of 50% W and 50% Zr", "family": "dipole layers between amorphous silica and largely crystalline hafnia", "design": {"dopant": "W", "codopant": "Zr", "share": 50}, "added_cations_1e14_per_cm2": {"W": 3.63, "Zr": 3.63}, "method": "Learned potentials made this structure. NEP89 quenched the two films, and PET-MAD relaxed them, and then, with every mass set to 25 u, melted the middle of the stack at 5000 K, held it at 3200 K for 4.5 ps, cooled it to 1400 K in 9 ps and then to 100 K, and relaxed it. r²SCAN at 500 eV (PAW, Γ point, dipole correction) then relaxed it for up to 12 steps, towards 0.12 eV/Å. Atoms tagged 0 stayed where the potentials put them, and those tagged 2 moved as one body. The undoped stacks' and crystalline oxides' values were calculated beforehand in the DFT code, with the same PAW files. A threshold shift is the vacuum step of a blank, which is the same stack with a layer of HfO₂, less this stack's.", "check_against_measurements": "This method missed its check: for six elements, differences between mean shifts were 0.32 V off, where 0.25 was allowed and predicting no change gives 0.44. That supports a large change's direction, and not its size. The other quantities are unchecked. No measured shift was compared for W. No measured shift was compared for Zr.", "limits": "There is no silicon channel, gate metal or fixed charge, and the layer was put at the interface by hand. The potentials have no explicit long-range electrostatics. PET-MAD's energies favour large dipoles more than r²SCAN's do, so it probably exaggerates differences between layers. The slab's free faces can set its gap. The melt's height is fixed by an assumed volume for each oxide, which the added thickness mostly repeats.", "note": "This is one small glass. Its step scatters from glass to glass by 0.6 to 1.2 V, depending on the layer, so only the mean of many is a prediction. A state's shares are as the DFT code divides it among the atoms, and another division would give other shares.", "zero_of_the_shifts": "The blank only adds HfO₂ to HfO₂, which should shift nothing, yet its vacuum step lies 0.26 ± 0.05 V from that of the stack with no layer, for an unknown cause. So the zero of these shifts is unsure by about that much, and those from the blank were mostly more negative than the measured ones. This layer's mean shift is negative from the blank and positive from the stack with no layer, so the calculation doesn't show which way it moves a threshold.", "threshold_shift_of_all_cells_V": {"mean": -0.053, "standard_error": 0.065, "cells": 128, "mean_from_the_stack_with_no_layer": 0.211}, "r2SCAN": {"vacuum_step_hafnia_less_silica_eV": -1.513, "slab_gap_eV": 3.396, "highest_filled_state_shares": {"Si": 0.0, "O": 0.95, "Hf": 0.05, "W": 0.0, "Zr": 0.0}, "lowest_empty_state_shares": {"Si": 0.01, "O": 0.4, "Hf": 0.01, "W": 0.55, "Zr": 0.03}, "threshold_shift_V": -0.509, "largest_force_left_eV_per_angstrom": 0.101, "dopants": {"W": {"effective_coordination_number": 4.05, "oxygen_bond_angstrom": 1.807, "share_of_its_oxygens_on_Si": 0.18, "share_of_its_oxygens_on_Hf": 0.24}, "Zr": {"effective_coordination_number": 5.32, "oxygen_bond_angstrom": 2.086, "share_of_its_oxygens_on_Si": 0.27, "share_of_its_oxygens_on_Hf": 0.45}}, "Si_O_Si_bridges": 43, "oxygens_on_one_Si": 10, "O_O_bonds": 0}, "structure_from_the_learned_potentials": {"cell_angstrom": [10.5, 10.5, 30.0], "elements": "Si O Si O Si O Si Si O O O Si O Si O O O Si O O O O Si O Si O O O O Si O O O O O O Si Si Si Si Si O O O O O Si O O O O O O O O O Si O O O Si Si O O O Si O Si O O Si Si O O Hf Hf O O Hf O Hf O O O O Hf Hf O Hf O Hf O O Hf O O O O O Hf O Hf O O O O Hf O O O O Hf O O Hf O O Hf Hf O O Hf O Hf Hf O Hf O O O Hf O O O Hf O O O O O O Hf Hf O O O W Zr O O O Zr O Zr O O O O O O O Zr O O O W O O O O W W", "tags": "0101000011111101111111011001100100101110100001111000001000010100110100101212211221211221122211122111212111112212111122111222121212212212221212221111111111111111111111111111", "positions_angstrom": [[3.743, 9.258, 7.266], [3.559, 1.486, 10.517], [0.996, 9.025, 6.424], [5.36, 3.531, 10.916], [5.669, 6.847, 7.432], [3.729, 0.395, 7.479], [1.188, 6.043, 6.105], [9.689, 3.949, 5.873], [9.852, 9.389, 12.291], [1.261, 5.574, 14.462], [10.318, 3.528, 15.091], [8.718, 1.205, 9.309], [2.068, 6.717, 9.815], [10.4, 3.095, 10.78], [6.398, 7.084, 8.857], [9.516, 6.697, 15.298], [2.635, 2.502, 12.614], [8.03, 7.39, 15.417], [0.167, 4.439, 9.881], [8.756, 10.345, 10.14], [5.699, 5.044, 13.049], [0.011, 3.522, 12.338], [3.985, 4.706, 6.226], [7.219, 9.844, 12.244], [2.263, 1.406, 11.496], [5.349, 4.508, 5.3], [6.988, 3.467, 7.134], [8.977, 2.47, 10.299], [1.899, 10.498, 12.239], [10.188, 5.199, 8.539], [9.614, 4.097, 7.5], [1.094, 8.909, 10.479], [8.946, 6.193, 8.823], [3.477, 3.138, 6.464], [4.476, 6.028, 10.903], [4.702, 2.614, 8.546], [5.691, 5.044, 11.429], [2.126, 6.569, 13.44], [4.152, 2.929, 10.021], [4.295, 1.884, 7.162], [6.901, 9.426, 13.775], [2.595, 9.152, 6.116], [4.532, 5.652, 7.476], [8.241, 4.316, 5.168], [0.747, 9.041, 8.035], [0.99, 1.895, 10.598], [2.92, 5.613, 10.645], [8.215, 7.889, 10.704], [3.591, 6.864, 14.052], [8.18, 1.117, 6.13], [0.695, 7.567, 5.757], [9.844, 1.242, 8.139], [0.072, 10.287, 5.936], [0.232, 5.026, 5.287], [1.438, 7.954, 12.982], [2.716, 5.594, 5.701], [6.854, 4.629, 5.982], [5.634, 1.477, 6.349], [7.288, 1.22, 8.54], [6.624, 6.575, 19.124], [9.772, 1.103, 6.488], [8.506, 9.341, 11.36], [5.046, 8.304, 6.929], [3.22, 8.6, 8.659], [7.108, 5.527, 10.787], [7.683, 6.673, 9.778], [6.85, 6.189, 6.492], [1.738, 8.243, 9.189], [0.929, 5.877, 7.716], [10.278, 2.436, 5.689], [0.94, 9.194, 12.047], [7.044, 1.832, 7.044], [9.426, 1.419, 21.088], [3.061, 3.128, 22.819], [5.345, 1.371, 19.391], [1.812, 6.62, 24.406], [5.915, 4.875, 24.83], [0.742, 5.09, 17.329], [2.8, 10.124, 20.69], [0.666, 4.871, 24.832], [1.813, 3.123, 24.406], [4.178, 1.39, 21.129], [8.31, 3.122, 22.82], [3.248, 1.315, 16.599], [6.888, 1.396, 20.731], [9.724, 8.371, 23.302], [7.062, 3.123, 24.406], [4.218, 8.371, 21.119], [2.749, 3.118, 20.699], [0.668, 8.371, 24.826], [4.475, 8.375, 23.301], [5.589, 10.124, 23.016], [4.192, 4.889, 21.191], [5.399, 4.944, 19.604], [9.456, 4.825, 21.098], [0.668, 1.373, 24.829], [8.309, 6.626, 22.819], [6.913, 8.406, 20.856], [1.417, 10.032, 19.126], [7.288, 10.218, 16.89], [3.108, 4.876, 24.778], [8.044, 6.622, 20.659], [0.338, 6.619, 23.016], [5.829, 1.497, 17.23], [1.261, 3.158, 19.288], [1.654, 8.411, 21.065], [8.063, 10.148, 20.657], [9.425, 8.39, 21.182], [0.34, 3.123, 23.016], [3.059, 10.122, 22.818], [1.4, 6.737, 19.215], [9.725, 4.871, 23.303], [1.697, 4.93, 20.949], [4.164, 6.61, 19.226], [0.247, 1.329, 19.372], [0.298, 9.662, 15.89], [8.359, 1.376, 24.777], [1.811, 10.121, 24.403], [0.216, 8.388, 19.606], [1.662, 1.331, 20.886], [5.342, 8.861, 14.061], [9.725, 1.374, 23.302], [5.917, 1.373, 24.831], [7.061, 6.624, 24.405], [8.086, 3.142, 20.689], [3.11, 8.373, 24.776], [2.787, 6.674, 20.722], [3.109, 1.375, 24.771], [6.726, 10.08, 18.944], [8.356, 4.874, 24.774], [4.475, 4.874, 23.302], [6.906, 4.861, 20.976], [8.36, 8.374, 24.778], [8.309, 10.125, 22.82], [0.284, 4.974, 19.462], [5.589, 3.124, 23.017], [3.06, 6.624, 22.819], [5.918, 8.376, 24.829], [6.649, 3.287, 19.026], [0.336, 10.122, 23.016], [9.433, 6.674, 19.225], [4.477, 1.373, 23.3], [7.063, 10.123, 24.407], [5.588, 6.625, 23.015], [4.175, 3.163, 19.212], [8.654, 4.691, 16.738], [10.2, 5.1, 15.925], [5.444, 8.336, 19.438], [6.806, 6.334, 15.441], [4.305, 6.744, 16.337], [2.852, 9.358, 15.683], [1.413, 3.508, 13.725], [8.053, 8.403, 16.67], [5.177, 5.318, 14.922], [7.144, 0.008, 14.922], [3.614, 3.743, 15.136], [9.218, 3.138, 18.988], [5.356, 9.101, 16.791], [7.876, 8.158, 14.002], [2.248, 5.498, 12.178], [9.423, 10.072, 19.198], [7.661, 2.992, 17.313], [4.222, 10.14, 19.225], [0.68, 1.404, 17.337], [6.002, 3.711, 16.049], [1.441, 0.439, 16.051], [8.476, 1.29, 17.042], [4.934, 1.406, 14.432], [2.986, 4.109, 10.004], [1.274, 1.485, 14.636], [4.579, 2.273, 15.834], [4.31, 8.357, 15.532]]}, "structure_after_r2SCAN": {"cell_angstrom": [10.5, 10.5, 30.0], "elements": "Si O Si O Si O Si Si O O O Si O Si O O O Si O O O O Si O Si O O O O Si O O O O O O Si Si Si Si Si O O O O O Si O O O O O O O O O Si O O O Si Si O O O Si O Si O O Si Si O O Hf Hf O O Hf O Hf O O O O Hf Hf O Hf O Hf O O Hf O O O O O Hf O Hf O O O O Hf O O O O Hf O O Hf O O Hf Hf O O Hf O Hf Hf O Hf O O O Hf O O O Hf O O O O O O Hf Hf O O O W Zr O O O Zr O Zr O O O O O O O Zr O O O W O O O O W W", "tags": "0101000011111101111111011001100100101110100001111000001000010100110100101212211221211221122211122111212111112212111122111222121212212212221212221111111111111111111111111111", "positions_angstrom": [[3.743, 9.258, 7.266], [3.537, 1.563, 10.556], [0.996, 9.025, 6.424], [5.336, 3.599, 10.914], [5.669, 6.847, 7.432], [3.729, 0.395, 7.479], [1.188, 6.043, 6.105], [9.689, 3.949, 5.873], [9.787, 9.492, 12.259], [1.162, 5.826, 14.383], [10.32, 3.807, 15.079], [8.717, 1.229, 9.3], [2.012, 6.776, 9.831], [10.365, 3.143, 10.795], [6.398, 7.084, 8.857], [9.373, 7.035, 15.12], [2.586, 2.634, 12.62], [7.912, 7.75, 15.336], [0.165, 4.466, 9.886], [8.77, 10.348, 10.082], [5.666, 5.206, 13.014], [-0.038, 3.614, 12.337], [3.985, 4.706, 6.226], [7.129, 10.04, 12.114], [2.232, 1.512, 11.524], [5.349, 4.508, 5.3], [6.988, 3.467, 7.134], [8.957, 2.492, 10.298], [1.839, 10.621, 12.276], [10.188, 5.199, 8.539], [9.614, 4.097, 7.5], [1.116, 9.047, 10.459], [8.946, 6.193, 8.823], [3.477, 3.138, 6.464], [4.462, 6.094, 10.841], [4.702, 2.614, 8.546], [5.673, 5.12, 11.396], [2.087, 6.73, 13.355], [4.14, 2.982, 10.012], [4.295, 1.884, 7.162], [6.742, 9.737, 13.665], [2.595, 9.152, 6.116], [4.532, 5.652, 7.476], [8.241, 4.316, 5.168], [0.747, 9.041, 8.035], [0.967, 1.963, 10.602], [2.905, 5.671, 10.615], [8.164, 7.937, 10.713], [3.544, 7.062, 13.952], [8.18, 1.117, 6.13], [0.695, 7.567, 5.757], [9.844, 1.242, 8.139], [0.072, 10.287, 5.936], [0.232, 5.026, 5.287], [1.366, 8.086, 12.917], [2.716, 5.594, 5.701], [6.854, 4.629, 5.982], [5.634, 1.477, 6.349], [7.288, 1.22, 8.54], [6.467, 7.166, 18.976], [9.772, 1.103, 6.488], [8.439, 9.415, 11.331], [5.046, 8.304, 6.929], [3.22, 8.6, 8.659], [7.115, 5.555, 10.783], [7.69, 6.699, 9.775], [6.85, 6.189, 6.492], [1.731, 8.3, 9.202], [0.929, 5.877, 7.716], [10.278, 2.436, 5.689], [0.879, 9.337, 12.012], [7.044, 1.832, 7.044], [9.238, 2.018, 20.953], [2.858, 3.738, 22.66], [5.18, 1.959, 19.257], [1.609, 7.23, 24.246], [5.712, 5.484, 24.67], [0.531, 5.611, 17.22], [2.63, 10.726, 20.516], [0.462, 5.481, 24.672], [1.609, 3.732, 24.246], [3.988, 1.998, 20.972], [8.107, 3.732, 22.66], [3.118, 1.725, 16.682], [6.705, 1.969, 20.595], [9.521, 8.98, 23.142], [6.859, 3.732, 24.246], [4.021, 8.978, 20.968], [2.571, 3.724, 20.54], [0.464, 8.981, 24.666], [4.271, 8.984, 23.142], [5.386, 10.734, 22.856], [4.007, 5.482, 21.019], [5.232, 5.533, 19.443], [9.261, 5.408, 20.923], [0.464, 1.983, 24.669], [8.106, 7.235, 22.659], [6.73, 8.991, 20.731], [1.298, 10.64, 18.887], [7.212, 10.64, 16.764], [2.905, 5.486, 24.618], [7.866, 7.219, 20.5], [0.135, 7.229, 22.856], [5.714, 1.948, 17.128], [1.066, 3.778, 19.172], [1.457, 9.035, 20.868], [7.898, 10.724, 20.509], [9.252, 8.998, 21.0], [0.137, 3.733, 22.856], [2.855, 10.732, 22.658], [1.246, 7.339, 19.039], [9.522, 5.48, 23.143], [1.518, 5.556, 20.811], [4.003, 7.211, 19.083], [0.054, 1.951, 19.237], [0.2, 10.023, 16.213], [8.156, 1.986, 24.618], [1.608, 10.731, 24.243], [0.052, 8.998, 19.395], [1.481, 1.918, 20.72], [5.184, 9.195, 13.997], [9.522, 1.983, 23.142], [5.713, 1.982, 24.671], [6.857, 7.233, 24.245], [7.888, 3.724, 20.537], [2.906, 8.982, 24.616], [2.617, 7.292, 20.557], [2.906, 1.984, 24.611], [6.603, 10.627, 18.806], [8.153, 5.484, 24.614], [4.271, 5.484, 23.143], [6.715, 5.454, 20.822], [8.157, 8.983, 24.618], [8.105, 10.734, 22.66], [0.128, 5.607, 19.334], [5.385, 3.733, 22.857], [2.856, 7.233, 22.659], [5.714, 8.985, 24.669], [6.467, 3.854, 18.886], [0.133, 10.732, 22.856], [9.266, 7.273, 19.076], [4.274, 1.982, 23.14], [6.86, 10.733, 24.247], [5.385, 7.235, 22.855], [3.992, 3.745, 19.045], [8.501, 5.034, 16.449], [10.111, 5.451, 15.748], [5.286, 8.924, 19.29], [6.636, 6.747, 15.413], [4.122, 7.12, 16.286], [2.742, 9.7, 15.713], [1.384, 3.684, 13.714], [7.975, 8.817, 16.544], [5.054, 5.692, 14.812], [6.994, 0.346, 14.788], [3.416, 4.082, 15.025], [9.008, 3.609, 18.825], [5.268, 9.476, 16.777], [7.71, 8.471, 13.909], [2.236, 5.59, 12.155], [9.267, 10.687, 19.042], [7.51, 3.436, 17.183], [4.079, 10.73, 19.084], [0.497, 2.036, 17.222], [5.772, 4.116, 15.974], [1.322, 0.834, 16.202], [8.334, 1.753, 16.824], [4.742, 1.73, 14.42], [2.975, 4.168, 9.974], [1.2, 1.666, 14.646], [4.398, 2.654, 15.788], [4.211, 8.729, 15.527]]}, "run_times": ["melt and quench of 2 cells with the learned potential PET-MAD, 64 runs (172 atoms): 2,809 to 6,011 s each on 4 vCPUs (AMD EPYC, Intel Xeon).", "r²SCAN relaxation, 128 runs (172 atoms): 131 to 934 s each on 16 vCPUs (AMD EPYC, Intel Xeon).", "HSE06 single point, 4 runs (172 atoms): 763 to 1,164 s each on 16 vCPUs (Intel Xeon)."]}